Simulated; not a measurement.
{"formula": "HfFeCoSi2", "space_group": "I-4m2", "property": "plasma frequency and Fermi velocity", "method": {"name": "r²SCAN", "program": "The DFT code and BoltzTraP2 26.3.1", "known_error": "In our tests on 28 metals, its plasma frequencies missed the measured ones by 13% in the median and were mostly too high, most of all in the magnets Fe and FeSn, at 1.7 and 2.6 times the measured."}, "notes": ["BoltzTraP2 interpolated the bands from 264 irreducible k-points. The sums over the Fermi surface are at 300 K, without spin–orbit coupling. The plasma frequency is Drude's, unscreened. All electrons are taken to have one mean free path λ, which isn't calculated. Correlations that make electrons heavier are left out.", "The remaining notes are on the crystal's structure and ground state.", "r²SCAN puts the magnetic metals Cr, Fe and Co too low in energy beside many of their compounds, so one that has been made can seem unstable, most of all where that element is among its competing phases."], "structure": {"cell": {"a": 3.766, "c": 9.316}, "sites": [["Hf", "2a", 0, 0, 0], ["Fe", "2c", 0, 0.5, 0.25], ["Co", "2d", 0, 0.5, 0.75], ["Si", "4e", 0, 0, 0.374]], "relaxed_in": "r²SCAN", "starting_structure": "a calculated one from the Alexandria database"}, "values": {"plasma_frequency_eV": 4.16, "rms_fermi_velocity_1e5_m_per_s": 4.29, "resistivity_times_mean_free_path_1e-16_ohm_m2": 13.7, "lowest_plasma_frequency_eV": 3.63, "highest_plasma_frequency_eV": 5.05, "resistivity_times_mean_free_path_along_best_axis_1e-16_ohm_m2": 10.3, "resistivity_times_mean_free_path_along_worst_axis_1e-16_ohm_m2": 16.5}, "ground_state": {"method": "r²SCAN", "program": "dft", "energy_above_hull_meV_per_atom": 35, "magnetic_order": "none"}, "notes_on_the_results": {"notes": ["The plasma frequency is 3.63 eV in the ab plane and 5.05 along c, with a root mean square of 4.16. On their own k-mesh, these sums have 0.47 states per eV and atom at the Fermi level.", "The resistivity times λ is 16.5 × 10⁻¹⁶ Ω m² in the ab plane and 10.3 along c, with a harmonic mean of 13.7."]}, "run_times": {"this_property": ["r²SCAN single point with band energies, 3 runs (5 atoms, 864 k-points): from 15 s (bands at 108 k-points) to 23 s (bands at 320 k-points) on 4 vCPUs (AMD EPYC), summing to 60 s.", "BoltzTraP2, band interpolation and Boltzmann transport, 2 runs (5 atoms): 5 s (4 bands, 108 irreducible k-points) and 6 s (5 bands, 264 irreducible k-points) on 4 vCPUs (AMD EPYC).", "Together these used 4.7 vCPU-minutes."]}}